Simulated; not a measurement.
{"property": "core-level binding energies and their shifts (XPS)", "surface": "bare Ru(0001)", "species": "What this step leaves on the surface.", "step": "Dissociative adsorption, on bare Ru(0001): MoF₆ dissociates at its bond to F", "equation": "MoF₆ → MoF₅* + F*", "notation": "A star marks what is bound to the surface.", "molecules": ["MoF₆, molybdenum hexafluoride"], "structure_from": "r²SCAN+rVV10 in our DFT code relaxed it, after a search with a learned potential. In that functional the step's energy is -2.96 eV, where a negative one is downhill. That doesn't show that the step occurs, and the product may have lower forms.", "series": ["Core levels after a step on several surfaces: MoF₆ dissociates at its bond to F, changing the surface", "Core levels after a step on bare Ru(0001): MF₆ dissociates at its bond to F, changing the central atom M", "Core levels after a step on bare Ru(0001): MoL₆ dissociates at its bond to L, changing the ligand L"], "slab": "The slab was cut from the bulk crystal, with 4 atomic layers. The lowest 2 are held at the bulk's places. Here its cell has 64 Ru, Mo and 6 F in all, on 1.01 nm², which makes 0.99 of the added species per nm².", "definition": "A binding energy is the energy that takes one electron out of that atom's core shell, with the other electrons relaxed and the nuclei held, as in the main line of an X-ray photoelectron spectrum (XPS). It counts from the Fermi level. For a shift from a gas, the clean face's work function is added. A shift is this line less the other, so that a positive one is a higher binding energy. Its initial-state part is the change in the depth of the shell's Kohn–Sham level without a hole, and its final-state part is the rest, which is negative where the hole is better screened. Satellites, multiplets and vibrations are left out.", "method": "Plane-wave PAW DFT in VASP 6.6.1, in r²SCAN, RPBE and PBEsol, all on that one structure, with a cutoff of 450 eV, real-space projectors, Gaussian smearing of 0.15 eV, a shifted 3×3 mesh, and the Coulomb kernel cut off across the vacuum. The PAW files are Ru, Mo_sv and F. Each energy is the difference of two self-consistent total energies, with and without the hole (ΔSCF). The hole is spherical and has no spin, and the rest of the core is frozen. The runs have no spin. The electron goes to the Fermi level. Our own classical correction, for a charge and its mirror image with the calculated dipole, takes out the repulsion of the hole's periodic images. Charges are Bader's, from critic2, and count the hole's own. They're only a rough guide to a shift, since a hole makes its atom's basin swell, and the border between two atoms of one element moves easily. So a species' gain of Bader electrons overstates what the hole draws from the slab, most of all where its atom is bonded to the surface. A bond here is a distance within about 0.4 Å of the sum of two covalent radii.", "scale": "The calculation gives only differences, so each functional is made to match one measured line of each element, which no shift depends on: Mo 3d5/2 at 227.9 eV from the Fermi level in molybdenum (as given by the X-Ray Data Booklet); F 1s at 694.31 eV in HF gas (as given by Beach, 1985); Ru 3d5/2 at 280 eV from the Fermi level in ruthenium (as given by the X-Ray Data Booklet).", "known_errors": "Our lab check was on faces of metals, clean and with atoms or small molecules. r²SCAN missed 19 measured shifts of the substrate's own top atoms by 0.07 eV on average, or 20% of their mean size (RPBE by 0.06 eV and PBEsol by 0.06 eV), and by 0.1 at most, and had the right sign in 15 of the 15 of 0.2 eV or more. It missed 34 binding energies by 0.20 eV on average, or 0.05% (RPBE by 0.26 eV and PBEsol by 0.27 eV), and by 0.7 at most. In a change of those from one species or surface to another it missed by 0.29 eV, or 23% of the changes' mean size. That met our own marks. It had no case like this one, with such a species on this sort of substrate, so these values' errors may be larger. A transition metal's own line in a compound is less sure: r²SCAN missed 6 measured shifts of Ti, Cr, Fe and Co between gases by 0.45 eV on average, or 18% (HSE06 by 0.30 eV). The scale of Mo is set in a metallic crystal, and carries over to other materials less well. On such scales r²SCAN's binding energies of gases were off from measurements by -0.1 to +0.1 eV for Sn, -1.2 to -0.3 eV for Ti, -1.1 to -0.3 eV for Cr, +0.3 to +0.4 eV for Fe and +0.2 to +0.9 eV for Co (at most 0.3%), and no other element was tested. A distance between such a line and another element's has that error too, and shifts between like compounds should be surer. On the molecules by which we chose the PAW files, r²SCAN's shifts differed on average from those of all-electron PySCF, whose whole core relaxes, by 0.17 eV for Mo (3%; 4 molecules; 0.04 eV in the final-state part alone), 0.03 eV for F (3%; 8 molecules; 0.01 eV in the final-state part alone) and 0.34 eV for Ru (5%; 3 molecules; 0.07 eV in the final-state part alone). In tests on Al, Cu or Ru, a line moved by 0.02 eV on average and 0.07 at most with the holes twice as far apart, at the same coverage (6 holes, in PBEsol); by 0.01 eV on average and 0.02 at most with a finer k-mesh (6 holes, in PBEsol); by 0.04 eV on average and 0.14 at most with a cutoff of 600 eV and exact projectors (6 holes, in r²SCAN). At the top of a tall species the holes' distance moved one by 0.11 eV. No thicker slab of a metal was tested. No shift of a surface species from a free molecule was checked against measurements, and such a one also has the error of the face's vacuum level. The lines are for this coverage, and include the field of the species in the other cells. In three PBEsol tests outside metals, a quarter of the coverage moved a line by 0.14 to 0.37 eV, or 14 to 27% of the species' change to the vacuum level. A line also depends on its structure: bonds 0.02 Å shorter moved one molecule's Hf 4f by 0.22 eV.", "substrate": {"about": "Its own lines are of a hole in a supercell of 96 atoms of the bulk crystal, at the slab's calculated lattice. The scales' crystals have lattices of their own, so even a pure metal's line can differ a little from the one that sets its scale.", "binding_energy_eV": {"Ru 3d5/2": {"r²SCAN": 279.99, "RPBE": 280.0, "PBEsol": 279.99}}, "clean_face's_work_function_eV": {"r²SCAN": 5.05, "RPBE": 4.87, "PBEsol": 5.17}, "work_function_with_the_species_in_r²SCAN_eV": 5.63}, "lines": [{"line": "Mo 3d5/2", "atom": "Mo1", "which_is": "Mo in F5Mo, bonded to 5 F, and to Ru of the surface", "atoms_like_it_with_itself": 1, "bond_lengths_ang": {"F": [1.84, 1.98, 1.99, 2.11, 2.11], "surface Ru": [2.22]}, "height_over_the_clean_face's_outermost_heavy_atom_ang": 2.2, "binding_energy_eV": {"r²SCAN": 230.01, "RPBE": 229.87, "PBEsol": 229.87}, "shifts": [{"from": "free MoF6's Mo bonded to 6 F", "eV": {"r²SCAN": -8.62, "RPBE": -8.19, "PBEsol": -7.87}, "initial-state_part_in_r²SCAN_eV": -4.19, "final-state_part_in_r²SCAN_eV": -4.43}], "in_r²SCAN": {"bader_charge_without_and_with_the_hole_e": [2.12, 1.73], "species'_gain_of_bader_electrons_with_the_hole": 1.2, "correction_for_the_hole's_images_already_included_eV": 0.0}}, {"line": "F 1s", "atom": "F2", "which_is": "F, bonded to 3 Ru of the surface", "atoms_like_it_with_itself": 1, "bond_lengths_ang": {"surface Ru": [2.23, 2.24, 2.25]}, "height_over_the_clean_face's_outermost_heavy_atom_ang": 1.6, "binding_energy_eV": {"r²SCAN": 683.17, "RPBE": 683.21, "PBEsol": 683.33}, "shifts": [{"from": "free MoF6's F bonded to Mo", "eV": {"r²SCAN": -4.93, "RPBE": -4.8, "PBEsol": -4.59}, "initial-state_part_in_r²SCAN_eV": -1.73, "final-state_part_in_r²SCAN_eV": -3.2}], "in_r²SCAN": {"bader_charge_without_and_with_the_hole_e": [-0.65, -0.04], "species'_gain_of_bader_electrons_with_the_hole": 0.45, "correction_for_the_hole's_images_already_included_eV": -0.01}}, {"line": "F 1s", "atom": "F3", "which_is": "F in F5Mo, bonded to Mo, and to Ru of the surface", "atoms_like_it_with_itself": 2, "bond_lengths_ang": {"Mo": [2.11], "surface Ru": [2.16]}, "height_over_the_clean_face's_outermost_heavy_atom_ang": 2.1, "binding_energy_eV": {"r²SCAN": 683.33, "RPBE": 683.32, "PBEsol": 683.45}, "shifts": [{"from": "free MoF6's F bonded to Mo", "eV": {"r²SCAN": -4.77, "RPBE": -4.69, "PBEsol": -4.47}, "initial-state_part_in_r²SCAN_eV": -2.04, "final-state_part_in_r²SCAN_eV": -2.73}], "in_r²SCAN": {"bader_charge_without_and_with_the_hole_e": [-0.67, -0.03], "species'_gain_of_bader_electrons_with_the_hole": 0.58, "correction_for_the_hole's_images_already_included_eV": -0.01}}, {"line": "F 1s", "atom": "F4", "which_is": "F in F5Mo, bonded to Mo, and to Ru of the surface", "atoms_like_it_with_itself": 2, "bond_lengths_ang": {"Mo": [1.98], "surface Ru": [2.17]}, "height_over_the_clean_face's_outermost_heavy_atom_ang": 2.2, "binding_energy_eV": {"r²SCAN": 684.08, "RPBE": 684.06, "PBEsol": 684.19}, "shifts": [{"from": "free MoF6's F bonded to Mo", "eV": {"r²SCAN": -4.01, "RPBE": -3.96, "PBEsol": -3.73}, "initial-state_part_in_r²SCAN_eV": -1.32, "final-state_part_in_r²SCAN_eV": -2.69}], "in_r²SCAN": {"bader_charge_without_and_with_the_hole_e": [-0.64, -0.02], "species'_gain_of_bader_electrons_with_the_hole": 0.63, "correction_for_the_hole's_images_already_included_eV": -0.01}}, {"line": "F 1s", "atom": "F5", "which_is": "F in F5Mo, bonded to Mo", "atoms_like_it_with_itself": 1, "bond_lengths_ang": {"Mo": [1.84]}, "height_over_the_clean_face's_outermost_heavy_atom_ang": 3.4, "binding_energy_eV": {"r²SCAN": 683.87, "RPBE": 683.92, "PBEsol": 683.98}, "shifts": [{"from": "free MoF6's F bonded to Mo", "eV": {"r²SCAN": -4.23, "RPBE": -4.09, "PBEsol": -3.94}, "initial-state_part_in_r²SCAN_eV": -1.67, "final-state_part_in_r²SCAN_eV": -2.56}], "in_r²SCAN": {"bader_charge_without_and_with_the_hole_e": [-0.58, 0.02], "species'_gain_of_bader_electrons_with_the_hole": 0.78, "correction_for_the_hole's_images_already_included_eV": -0.06}}, {"line": "Ru 3d5/2", "atom": "Ru6", "which_is": "surface Ru bonded to 9 Ru, and to F of the species", "atoms_like_it_with_itself": 7, "bond_lengths_ang": {"Ru": "2.58 to 2.76", "species F": [2.16]}, "height_over_the_clean_face's_outermost_heavy_atom_ang": 0.1, "binding_energy_eV": {"r²SCAN": 279.77, "RPBE": 279.78, "PBEsol": 279.8}, "shifts": [{"from": "the substrate's own line", "eV": {"r²SCAN": -0.22, "RPBE": -0.22, "PBEsol": -0.19}, "initial-state_part_in_r²SCAN_eV": -0.16, "final-state_part_in_r²SCAN_eV": -0.06}], "in_r²SCAN": {"bader_charge_without_and_with_the_hole_e": [0.19, -0.1], "range_of_the_like_atoms'_initial-state_shifts_from_this_one_eV": [-0.03, 0.04], "correction_for_the_hole's_images_already_included_eV": 0.0}}, {"line": "Ru 3d5/2", "atom": "Ru7", "which_is": "surface Ru bonded to 9 Ru, and to Mo of the species", "atoms_like_it_with_itself": 1, "bond_lengths_ang": {"Ru": "2.64 to 2.78", "species Mo": [2.22]}, "height_over_the_clean_face's_outermost_heavy_atom_ang": 0.1, "binding_energy_eV": {"r²SCAN": 279.96, "RPBE": 279.94, "PBEsol": 279.92}, "shifts": [{"from": "the substrate's own line", "eV": {"r²SCAN": -0.04, "RPBE": -0.06, "PBEsol": -0.07}, "initial-state_part_in_r²SCAN_eV": -0.27, "final-state_part_in_r²SCAN_eV": 0.23}], "in_r²SCAN": {"bader_charge_without_and_with_the_hole_e": [-0.13, -0.43], "correction_for_the_hole's_images_already_included_eV": 0.0}}], "agreement_of_the_functionals": {"shifts_whose_sign_they_agree_on": 6, "shifts_whose_sign_they_disagree_on": 0, "other_shifts_within_0.1_eV_of_zero_in_one_or_more": 1, "their_mean_span": "0.29 eV, or 8% of the shifts' mean size"}, "clean_face's_top_atoms'_binding_energies_in_r²SCAN_eV": ["Ru bonded to 9 Ru, 0.0 Å deep: 279.65", "Ru bonded to 12 Ru, 2.0 Å deep: 280.16"], "structure": {"about": "In Å, with z along the outward normal. The atoms with lines are numbered, and the rest of the species and the slab's nearest atoms follow.", "cell_ang": [[10.788, 0.0, 0.0], [-5.394, 9.343, 0.0], [0.0, 0.0, 20.0]], "atoms": ["Mo1 0.00 0.00 0.00", "F2 -3.55 4.17 -0.56", "F3 1.58 -1.40 -0.09", "F4 -0.78 -1.83 -0.03", "F5 1.22 0.70 1.19", "Ru6 -0.81 2.62 -2.14", "Ru7 0.53 0.30 -2.14", "F -0.43 2.07 -0.09", "F -1.97 0.24 -0.03", "Ru 1.86 -2.01 -2.14", "Ru -0.89 -2.09 -2.18", "Ru -2.25 0.28 -2.18", "Ru -3.57 2.65 -2.19", "Ru -4.88 4.93 -2.20", "Ru -2.21 4.95 -2.19", "Ru 0.49 3.39 -4.24", "Ru -0.86 1.07 -4.26", "Ru -2.19 3.40 -4.23", "Ru 1.85 1.07 -4.29", "Ru 0.50 -1.28 -4.26", "Ru 1.88 2.63 -2.21", "Ru 3.22 0.31 -2.21", "Ru 0.51 4.97 -2.19", "Ru 4.52 2.61 -2.19", "Ru 1.81 7.27 -2.20"]}, "run_times": ["the ground state of a slab in VASP, in PBEsol and then RPBE and then r²SCAN (71 atoms): 1,884 s on 16 vCPUs (AMD EPYC).", "a core hole of a slab in VASP, in PBEsol and then RPBE and then r²SCAN, 7 runs (71 atoms): 1,263 to 2,462 s each on 16 vCPUs (AMD EPYC)."]}